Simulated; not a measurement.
{"formula": "Ag3OsBr2F6", "space_group": "C2/m", "property": "altermagnetism and spin splitting", "method": {"name": "r²SCAN", "program": "dft", "known_error": "Its classing of a given order agreed with a second analysis for all 137 antiferromagnets in our tests, so it is as sure as the calculated order and structure."}, "notes": ["The values leave out spin–orbit coupling.", "The remaining notes are on the crystal's structure and ground state.", "With spin–orbit coupling a gap in r²SCAN is usually too narrow, so it needn't be nearer the real one than the gap without.", "The magnetic orders were compared without spin–orbit coupling, which is strong on Os, and can change which is lowest.", "r²SCAN can choose the wrong magnetic order, or give one to a crystal that really has none."], "caution": "The crystal's structure or ground state is in some doubt; see the notes after the results.", "values": {"is_altermagnet": false, "largest_spin_moment_within_a_sphere_μB": 1.38}, "structure": {"cell": {"a": 13.687, "b": 7.046, "c": 4.649, "beta": 91.29}, "sites": [["Ag", "2a", 0, 0, 0], ["Ag", "4f", 0.25, 0.25, 0.5], ["Os", "2d", 0, 0.5, 0.5], ["Br", "4i", 0.1867, 0, 0.1353], ["F", "4i", 0.3876, 0, 0.7289], ["F", "8j", 0.0603, 0.3069, 0.725]], "relaxed_in": "r²SCAN", "starting_structure": "a calculated one from the Alexandria database"}, "ground_state": {"method": "r²SCAN", "program": "dft", "energy_above_hull_meV_per_atom": 0, "magnetic_order": "antiferromagnetic"}, "notes_on_the_results": {"notes": ["In the calculated order, spins are opposed in all of the Os–Os pairs at 4.65 Å. The real crystal's pattern can be another.", "It isn't an altermagnet, since a translation takes one spin's atoms to the other's, which makes the two spins' bands the same at every k-point. None of the orders that were searched is one.", "The remaining notes are on the crystal's structure and ground state.", "Without a U, the gap in r²SCAN of a compound with moments on an open d shell can be several times too narrow."]}}